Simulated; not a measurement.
{"formula": "In2AsP", "space_group": "P-4m2", "property": "surface energy and band edges", "of": {"face": "(1 0 0)", "terminations": ["InAs, with InP at 2.12 Å beneath it as cut", "InP, with InAs at 2.12 Å beneath it as cut"]}, "method": {"name": "r²SCAN+rVV10 on a slab, with HSE06 for the band edges that are marked so", "program": "dft", "known_error": "In our tests on ten faces, ionisation energies were on average 0.4 eV off in HSE06 and 0.8 in r²SCAN, and up to 1.1 and 1.7 too low (MgO), and seven faces' affinities 0.3 and 0.4 eV off on average, and up to 0.9 and 1.2; the surface energy is untested."}, "notes": ["The cut breaks 4.0 In–As (2.62 Å) and 4.0 In–P (2.56 Å) bonds per nm², for the two new faces together.", "The slab's two sides differ, so its energy and stress are their means, and any pair of numbers is in the order of the terminations.", "The slab is bare and stoichiometric. A learned potential (PET-OMat) chose its cut and starting positions, from which r²SCAN+rVV10 relaxed it, with its middle held. A reconstruction may have been missed."], "caution": "The crystal's structure or ground state is in some doubt; see the notes after the results.", "values": {"mean_surface_energy_J_per_m2": 0.76, "ionisation_energy_eV": [5.2, 5.22], "electron_affinity_eV": [4.63, 4.65], "ionisation_energy_hse06_eV": [5.35, 5.37], "electron_affinity_hse06_eV": [4.46, 4.48], "mean_tensile_surface_stress_averaged_over_directions_N_per_m": 0.5, "outer_atoms_move_out_from_slab_middle_A": [{"In": -0.51, "As": 0.3}, {"In": -0.41, "P": 0.19}]}, "structure": {"cell": {"a": 4.231, "c": 5.98}, "sites": [["In", "2g", 0, 0.5, 0.2578], ["As", "1a", 0, 0, 0], ["P", "1c", 0.5, 0.5, 0.5]], "relaxed_in": "r²SCAN+rVV10", "starting_structure": "a calculated one from the Materials Project", "slab": {"atoms": 24, "thickness_A": 25.4, "surface_cell": {"a": 4.23, "b": 5.98, "gamma": 90.0}}}, "ground_state": {"method": "r²SCAN+rVV10", "program": "dft", "energy_above_hull_meV_per_atom": 5, "magnetic_order": "none"}, "notes_on_the_results": {"notes": ["The remaining notes are on the crystal's structure and ground state.", "At its size, the gap in r²SCAN+rVV10 is typically 20 to 40% too narrow, by our tests, and can be under half the real one."]}, "run_times": {"this_property": ["The learned potential PET-OMat, first guess at the structure, which DFT may not use (4 atoms): 8 s on 4 vCPUs (AMD EPYC).", "The learned potential PET-OMat, screening and relaxations of candidate slabs, 3 runs (at most 128 atoms): from 34 s (1 face) to 4.1 min (12 faces) on 16 vCPUs (AMD EPYC), summing to 5.3 min.", "r²SCAN+rVV10 single point, 8 runs: from 12 s (8 atoms, 1,100 k-points) to 84 s (32 atoms, 100 k-points, cell with vacuum) on 16 vCPUs (AMD EPYC), summing to 4.7 min.", "r²SCAN+rVV10 single point, 8 runs: from 8 s (8 atoms, 150 k-points) to 2.6 min (28 atoms, 20 k-points, cell with vacuum) on 4 vCPUs, summing to 5.7 min.", "r²SCAN+rVV10 relaxation in a fixed cell, 4 runs (cell with vacuum): from 20 s (16 atoms, 24 k-points, 5 steps) to 43 s (40 atoms, 12 k-points, 5 steps) on 16 vCPUs (AMD EPYC), summing to 2.4 min.", "r²SCAN+rVV10 relaxation in a fixed cell, 2 runs (cell with vacuum): 61 s (28 atoms, 12 k-points, 4 steps) and 3.5 min (24 atoms, 16 k-points, 5 steps) on 4 vCPUs (AMD EPYC).", "r²SCAN+rVV10 single point with band energies, 3 runs (cell with vacuum): from 40 s (32 atoms, 25 k-points, bands at 24 k-points) to 97 s (40 atoms, 20 k-points, bands at 22 k-points) on 16 vCPUs (AMD EPYC), summing to 3.1 min.", "r²SCAN+rVV10 single point with band energies (4 atoms, 245 k-points, bands at 1 k-point): 9 s on 4 vCPUs (AMD EPYC).", "HSE06 single point (4 atoms, 245 k-points): 15 s on 16 vCPUs (AMD EPYC).", "HSE06 single point, 3 runs (cell with vacuum): from 4.1 min (16 atoms, 12 k-points) to 12 min (28 atoms, 6 k-points) on 16 vCPUs (AMD EPYC), summing to 22 min.", "Together these used 11 vCPU-hours.", "These runs were for 3 cuts of its faces together."]}}